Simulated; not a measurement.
{"formula": "Zr3InC2", "space_group": "P6_3/mmc", "property": "electric field gradients and quadrupole couplings", "method": {"name": "r²SCAN", "program": "dft", "known_error": "In our tests on 74 crystals, 83 quadrupole couplings of various elements lay typically 10% from the measured ones, and within 25% four times in five, though small ones can be far off."}, "notes": ["The gradients are for atoms at rest. Vzz is the tensor's principal value of largest size. A coupling is the size of eQVzz/h, for the isotope's tabulated quadrupole moment Q (Stone, IAEA, INDC(NDS)-0833, 2021). A site's number counts its element's sites in the structure's order.", "Spin–orbit coupling is left out, which can move the gradients at and beside In. In our tests it moved some heavy elements' by next to nothing, and Bi's in Bi₂Se₃ by over half."], "caution": "Some of these results are doubtful; see the notes after them.", "structure": {"cell": {"a": 3.363, "c": 20.384}, "sites": [["Zr", "2a", 0, 0, 0], ["Zr", "4f", "1/3", "2/3", 0.1262], ["In", "2b", 0, 0, 0.25], ["C", "4f", "1/3", "2/3", 0.5694]], "relaxed_in": "r²SCAN", "starting_structure": "a calculated one from the Alexandria database"}, "values": {"sites": {"Zr1": {"Vzz_1e21_V_per_m2": -0.6, "asymmetry": 0.0, "isotope": "91Zr", "quadrupole_coupling_size_MHz": 2.54, "highest_NQR_line_MHz": 0.761}, "Zr2": {"Vzz_1e21_V_per_m2": 5.44, "asymmetry": 0.0, "isotope": "91Zr", "quadrupole_coupling_size_MHz": 23.1, "highest_NQR_line_MHz": 6.94}, "In": {"Vzz_1e21_V_per_m2": -26.1, "asymmetry": 0.0, "Vzz_axis": "along c", "isotope": "115In", "quadrupole_coupling_size_MHz": 487, "highest_NQR_line_MHz": 81.2}, "C": {"Vzz_1e21_V_per_m2": 0.5, "asymmetry": 0.0}}}, "ground_state": {"method": "r²SCAN", "program": "dft", "energy_above_hull_meV_per_atom": 0, "magnetic_order": "none"}, "notes_on_the_results": {"notes": ["By Löwdin's projections, In's p orbital along the axis of Vzz holds 1.07 electrons, and the two across it 0.64 each on average. These counts move charge from anions to cations, so they compare only between sites with like neighbours, and to about 0.03 electron. In our tests such counts followed large changes of a gradient, but not always those of about 10%.", "At Zr1, Zr2 and C, a coarser mesh of k-points may change the gradient by up to a quarter, or by 0.04 × 10²¹ V/m² where it is small."]}, "run_times": {"this_property": ["r²SCAN single point with electric field gradients (12 atoms, 1,444 k-points): 10 s on 16 vCPUs (AMD EPYC).", "r²SCAN single point with electric field gradients (12 atoms, 675 k-points): 15 s on 4 vCPUs (AMD EPYC).", "r²SCAN single point (12 atoms, 675 k-points): 22 s on 4 vCPUs (AMD EPYC).", "Together these used 5.1 vCPU-minutes."]}}